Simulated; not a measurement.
{"step": "Si2H6* → 2 SiH3*", "face": "ScSi(010)", "about": "Part of a network of reactions for the thermal atomic layer deposition of ScSi on itself. The slab was cut from the crystal at rev-vdW-DF2's lattice (a = 3.975, b = 9.870, c = 3.658 Å), and is 7.6 Å thick, with its lowest 50% of atoms held and Sc and Si outermost. In rev-vdW-DF2 it had the lowest surface energy of 26 endings of 9 low-index faces that aren't polar, each in its smallest cell, at chemical potentials midway between those of the film's equilibria with its two neighbouring solids. In rev-vdW-DF2's tests of this slab with Cl, CO and an adatom, a finer k-mesh than the energies' moved an energy of adsorption by up to 0.01 eV (0.6%), a wider cell (where the site was the same) by 0.007 eV (0.3%), and more held layers by 0.02 eV (1.1%), where the percentages are of those energies' mean size. Its low work function can bring the program's warning of density in the vacuum, but 7.5 Å more vacuum moved the energies of HN(CH₃)₂, CH₃ and Br by at most 0.001 eV (0.1% of their binding).", "method": "Plane-wave PAW DFT in our DFT code. rev-vdW-DF2 made the structures and vibrations, from starts that learned potentials proposed, and r²SCAN+rVV10, optB88-vdW and RPBE are single points on those structures. optB88-vdW is close kin to rev-vdW-DF2, so their agreement shows little, and RPBE has no dispersion, so it binds large fragments too weakly. A star marks what is adsorbed. Each fragment is alone in its cell on a clean face, where a film that grows is crowded and rough. Energies are electronic, with no zero-point energy unless they say so. The slab is Sc32Si32, with its lowest 32 atoms held, in a cell of 1.16 nm² by 25 Å, with a dipole correction. Its k-mesh is 2×2 shifted for structures and 3×3 for energies, which are extrapolated from a Gaussian smearing of 0.2 eV. Each energy had a search for lower electronic states. rev-vdW-DF2's also tested for a magnet, and the other methods have spin only where it found one. Wavenumbers are with the slab held still, so by the reduced mass the stretch of a bond to one of its atoms is too low, by up to about half where that atom is much the lighter. Reactants and products are each at their lowest found, and apart, from runs that aren't among those timed here. For a metal complex that any cycle doses, a whole silane, H2, O2, O3 and N2O, that is only among the forms in which it lands from the gas. Free molecules and solids were relaxed in rev-vdW-DF2 too, in cells and meshes of their own, and each method has one cutoff for them and the slab. Atoms count as bonded within 1.22 times the sum of their covalent radii plus 0.1 Å, and hollows of different stacking aren't told apart.", "search": "The learned potential PET-MAD began 18 scans and 40 guesses with the bonds half made, and refined the lowest, which it also tried at 24 other places. Another learned potential climbed from 32 copies of the lowest tops. DFT tried 2 of the lowest paths, and a lower one may exist. Moves between sites and conformers are taken to be faster than the step. One calculator jumped between all these structures, which is the likely cause of any warning on its trajectory's energy.", "known_errors": ["Against 15 barriers of small molecules on Ru, Rh, Ir and NiAl, derived from measurements (three are those of functionals that match molecular beams, one of them RPBE), the mean absolute error was 0.41 eV (46% of the mean size) in rev-vdW-DF2, 0.50 (55%) in r²SCAN+rVV10, 0.35 (39%) in optB88-vdW and 0.16 (18%) in RPBE. On average rev-vdW-DF2 put the 7 from the gas 0.56 eV (77%) too low, the 5 splittings on the surface 0.29 eV (31%) too low and the 3 recombinations 0.28 eV (22%) too high. In rev-vdW-DF2, 29 differences between them of over 0.2 eV (0.87 on average) were 58% off, and 86% had the right sign. So rev-vdW-DF2 missed our pass mark (0.2 eV and 25%, with differences under 50% off and 85% right in sign). RPBE met it. Trends between faces are barely tested. No measured case had a halogen, a precursor or a large ligand, or was on Mo or a silicide.", "A random 162 steps were searched again on PET-MAD alone, about three times as hard and from another seed. In rev-vdW-DF2 its top was over 0.1 eV lower (about 14% of a typical barrier) in 24, and that much higher in 11. Only 10 of the lower ones were converged saddles that lead to the products, and those were at most 0.5 eV lower.", "As a test of the program alone, VASP made r²SCAN+rVV10 single points on the same structures for 1099 steps of smaller fragments without spin. Its barriers differed from our DFT code's by a mean 0.004 eV (0.6% of their mean size), and by at most 0.03."], "outcome": "The top is a saddle that was converged on DFT's forces, with a negative curvature along its mode. DFT relaxations from its two sides gave the structures before and after it. Those could stop at 0.05 eV/Å, so either may be a shelf and no true minimum. The saddle's mode hardly changes the reacting Si–Si distance, so it's mainly another motion, such as a turn, a slide or an approach to the slab.", "top_above_the_reactants_eV": {"r²SCAN+rVV10": 0.62, "RPBE": 0.45}, "top_above_the_free_molecule_eV": {"r²SCAN+rVV10": -1.3, "optB88-vdW": -1.36, "RPBE": -0.51, "signs": "agree"}, "reaction_energy_eV": {"rev-vdW-DF2": -0.21, "r²SCAN+rVV10": -0.23, "optB88-vdW": -0.27, "RPBE": -0.43, "range": "0.22 eV, 77% of their mean size (0.06 eV without RPBE)", "signs": "agree"}, "rates": {"about": "By transition-state theory, at kT/h over the highest in free energy of the top and the two sides, with no tunnelling, diffusion or count of equivalent paths. Where two fragments meet, a constant is per site, and is to be multiplied by both coverages. The adsorbate's atoms vibrate harmonically on a rigid slab, with imaginary modes and those under 50 cm⁻¹ raised to that, which understates the entropy of what is loosely bound.", "°C": [200, 300, 400], "forward": {"rev-vdW-DF2_zero_point_change_to_the_top_eV": -0.05, "rev-vdW-DF2_prefactor_over_the_top_at_300_°C_per_s": "1.5e+13", "log10_rate_constant_per_s": {"rev-vdW-DF2": [8.1, 9.0, 9.7], "r²SCAN+rVV10": [7.0, 8.1, 8.9], "optB88-vdW": [8.1, 9.0, 9.7], "RPBE": [8.8, 9.7, 10.2], "range": [1.8, 1.6, 1.3], "range_without_RPBE": [1.1, 0.9, 0.8]}}, "backward": {"rev-vdW-DF2_zero_point_change_to_the_top_eV": -0.06, "rev-vdW-DF2_prefactor_over_the_top_at_300_°C_per_s": "8.2e+11", "log10_rate_constant_per_s": {"rev-vdW-DF2": [4.8, 6.1, 6.9], "r²SCAN+rVV10": [3.5, 5.0, 6.0], "optB88-vdW": [4.2, 5.5, 6.5], "RPBE": [3.2, 4.8, 5.8], "range": [1.6, 1.3, 1.1], "range_without_RPBE": [1.3, 1.1, 0.9]}}, "from_the_gas": {"about": "Of an ideal gas that is trapped at every collision, and then either leaves or takes this step, on 15 sites a nm².", "collisions_per_site_and_s_at_10_Pa": [10000.0, 9300.0, 8600.0], "log10_chance_per_collision": {"rev-vdW-DF2": [0.0, 0.0, 0.0], "r²SCAN+rVV10": [0.0, 0.0, 0.0], "optB88-vdW": [0.0, 0.0, 0.0], "RPBE": [0.0, -0.1, -0.2], "range": [0.0, 0.1, 0.2], "range_without_RPBE": [0.0, 0.0, 0.0]}}}, "in_rev-vdW-DF2": {"apart": {"Si2H6*": "H to 1 Sc (×4); Si to 2 Sc", "SiH3*": "Si to 2 Sc; H to 1 Sc"}, "along_the_path": {"before": {"eV_against_the_top_on_the_structures_mesh": -0.3, "parting_Si1–Si5_Å": 2.92, "bonded": "Si to 2 Sc (×2); H to 1 Sc (×2)"}, "top": {"eV_against_the_top_on_the_structures_mesh": 0.0, "parting_Si1–Si5_Å": 3.72, "bonded": "Si to 2 Sc and 1 Si; H to 1 Sc (×3); Si to 2 Sc"}, "after": {"eV_against_the_top_on_the_structures_mesh": -0.01, "parting_Si1–Si5_Å": 3.88, "bonded": "Si to 2 Sc and 1 Si; H to 1 Sc (×3); Si to 2 Sc"}}, "at_the_top": {"bonds_to_the_slab_Å": {"Si1–Sc(s)": [2.8, 3.15], "Si1–Si(s)": [2.9], "H3–Sc(s)": [2.2], "Si5–Sc(s)": [2.71, 2.92], "H6–Sc(s)": [2.16], "H7–Sc(s)": [2.27]}, "own_bonds_Å": {"Si1–H2": 1.57, "Si1–H3": 1.58, "Si1–H4": 1.52, "Si5–H6": 1.59, "Si5–H7": 1.58, "Si5–H8": 1.51}, "bader_charge_e": -1.42, "bader_charges_e": {"Si1": 1.33, "H2": -0.7, "H3": -0.71, "H4": -0.66, "Si5": 1.29, "H6": -0.68, "H7": -0.68, "H8": -0.63}, "work_function_eV": {"clean": 2.93, "with_it": 3.85}, "d_band_centre_of_the_bonded_atoms_when_clean_eV": 1.38, "largest_move_of_a_slab_atom_Å": 0.2, "wavenumbers_cm-1": "34i 87 121 137 192 200 254 325 446 453 472 490 732 871 917 920 1002 1038 1621 1677 1688 1695 1981 2028", "structure_Å": "Si1 0.00 0.00 2.19; H2 1.23 -0.97 2.17; H3 -1.15 -1.07 1.99; H4 -0.18 0.16 3.69; Si5 -1.44 3.43 2.24; H6 -1.60 4.98 1.95; H7 -3.01 3.33 2.06; H8 -1.39 3.55 3.75; Si(s) 0.32 -0.75 -0.60; Sc(s) 0.03 1.96 0.19; Sc(s) -2.27 -0.76 0.13; Sc(s) -2.77 4.58 0.18"}}, "run_times": ["a search for a fragment's poses with the learned potential PET-MAD (72 atoms): 265 s on 16 vCPUs (AMD EPYC).", "a search for a step's saddles with the learned potential PET-MAD (72 atoms): 883 s on 16 vCPUs (Intel Xeon).", "rev-vdW-DF2 search for a saddle and its ends in our DFT code, with the learned potential PET-MAD choosing the steps, 4 runs (72 atoms): 128 to 463 s each on 16 vCPUs (AMD EPYC, Intel Xeon).", "rev-vdW-DF2 relaxation of a slab in our DFT code (64 atoms): 66 s on 16 vCPUs (Intel Xeon).", "rev-vdW-DF2 single point on a slab in our DFT code, with a search for lower electronic states, 3 runs (64 to 72 atoms): 26 to 422 s each on 16 vCPUs (AMD EPYC, Intel Xeon).", "r²SCAN+rVV10 single point on a slab in our DFT code, with a search for lower electronic states, 2 runs (64 to 72 atoms): 99 to 348 s each on 16 vCPUs (AMD EPYC, Intel Xeon).", "optB88-vdW single point on a slab in our DFT code, with a search for lower electronic states, 2 runs (64 to 72 atoms): 34 to 89 s each on 16 vCPUs (AMD EPYC, Intel Xeon).", "RPBE single point on a slab in our DFT code, with a search for lower electronic states, 2 runs (64 to 72 atoms): 41 to 48 s each on 16 vCPUs (AMD EPYC, Intel Xeon).", "searches for saddles and their ends with a learned potential, and not DFT (72 atoms): 27 s on one shared H100.", "rev-vdW-DF2 force constants of an adsorbate by finite differences in our DFT code, 2 runs (72 atoms): 197 to 566 s each on 16 vCPUs (AMD EPYC, Intel Xeon)."]}